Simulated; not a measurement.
{"formula": "Tl2CoCl4", "space_group": "P2_1/m", "property": "electric field gradients and quadrupole couplings", "method": {"name": "r²SCAN+U+rVV10 (U = 2.3 eV on Co)", "program": "dft", "known_error": "In our tests on 74 crystals, none a known magnet or with a U, 83 quadrupole couplings lay typically 10% from the measured ones, but small ones can be far off, and in four salts with nearly degenerate d orbitals Fe's Mössbauer splittings were mostly 1.6 to 3 times too large."}, "notes": ["The gradients are for atoms at rest. Vzz is the tensor's principal value of largest size. A coupling is the size of eQVzz/h, for the isotope's tabulated quadrupole moment Q (Stone, IAEA, INDC(NDS)-0833, 2021). A site's number counts its element's sites in the structure's order.", "Spin–orbit coupling is left out, which can move the gradients at and beside Tl. In our tests it moved some heavy elements' by next to nothing, and Bi's in Bi₂Se₃ by over half.", "We haven't compared a gradient at Tl1 and Tl2 with measurement, so the known error doesn't cover it.", "The gradients are those of the magnetic state, whose order, uneven filling of the orbitals or slight distortion can give a site a gradient or an asymmetry that the structure's symmetry forbids. Where it makes a site's atoms differ, the largest is given. An NQR line leaves out the hyperfine field of that order, which would split it.", "The remaining notes are on the crystal's structure and ground state.", "In our tests on five chlorides and bromides, the gap in r²SCAN with a U was up to 1.5 eV too narrow.", "r²SCAN+U+rVV10 can choose the wrong magnetic order, or give one to a crystal that really has none."], "caution": "The crystal's structure or ground state is in some doubt; see the notes after the results.", "structure": {"cell": {"a": 6.583, "b": 6.9, "c": 9.147, "beta": 110.57}, "sites": [["Tl", "2e", 0.1874, 0.25, 0.0274], ["Tl", "2e", 0.315, 0.25, 0.5886], ["Co", "2e", 0.8041, 0.25, 0.2224], ["Cl", "2e", 0.566, 0.25, 0.3493], ["Cl", "2e", 0.6331, 0.25, 0.9573], ["Cl", "4f", -0.0298, 0.4925, 0.7083]], "relaxed_in": "r²SCAN+U+rVV10 (U = 2.3 eV on Co)", "starting_structure": "a guess, made by putting other elements into another crystal's structure, and relaxing or resizing it with learned potentials"}, "values": {"sites": {"Tl1": {"Vzz_1e21_V_per_m2": -8.38, "asymmetry": 0.7}, "Tl2": {"Vzz_1e21_V_per_m2": -3.07, "asymmetry": 0.11}, "Co": {"Vzz_1e21_V_per_m2": 1.05, "asymmetry": 0.18, "isotope": "59Co", "quadrupole_coupling_size_MHz": 10.7, "highest_NQR_line_MHz": 2.28}, "Cl1": {"Vzz_1e21_V_per_m2": 8.53, "asymmetry": 0.11, "Vzz_axis": "towards a neighbouring Co", "isotope": "35Cl", "quadrupole_coupling_size_MHz": 16.9, "highest_NQR_line_MHz": 8.45}, "Cl2": {"Vzz_1e21_V_per_m2": 7.5, "asymmetry": 0.27, "Vzz_axis": "towards a neighbouring Co", "isotope": "35Cl", "quadrupole_coupling_size_MHz": 14.8, "highest_NQR_line_MHz": 7.49}, "Cl3": {"Vzz_1e21_V_per_m2": 5.82, "asymmetry": 0.24, "Vzz_axis": "towards a neighbouring Co", "isotope": "35Cl", "quadrupole_coupling_size_MHz": 11.5, "highest_NQR_line_MHz": 5.81}}}, "ground_state": {"method": "r²SCAN+U+rVV10", "program": "dft", "energy_above_hull_meV_per_atom": 17, "magnetic_order": "antiferromagnetic"}, "notes_on_the_results": {"notes": ["By Löwdin's projections, Cl1's p orbital along the axis of Vzz holds 1.76 electrons, and the two across it 1.88 each on average; Cl2's p orbital along the axis of Vzz holds 1.77 electrons, and the two across it 1.87 each on average; Cl3's p orbital along the axis of Vzz holds 1.80 electrons, and the two across it 1.85 each on average. These counts move charge from anions to cations, so they compare only between sites with like neighbours, and to about 0.03 electron. In our tests an imbalance of under 0.2 electron followed the gradient poorly.", "The remaining notes are on the crystal's structure and ground state.", "The electrons with a U may settle in several states, and this is the lowest that a search found in this cell."]}, "run_times": {"this_property": ["r²SCAN+U+rVV10 single point with electric field gradients (28 atoms, 60 k-points, spin-polarised): 57 s on 16 vCPUs (AMD EPYC).", "r²SCAN+U+rVV10 single point (28 atoms, 60 k-points, spin-polarised): 60 s on 16 vCPUs (AMD EPYC).", "Together these used 31 vCPU-minutes."]}}